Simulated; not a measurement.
{"formula": "La2Rh3Au", "space_group": "R-3m", "property": "Bader charges", "method": {"name": "r²SCAN, with Bader's analysis of the density", "program": "our DFT code", "known_error": "In our tests on over 100 crystals, our DFT code's and VASP's mean charges of an element differed by 0.01 e in the median, and by about 0.3 e at most, in perchlorates, where our DFT code's match a calculation with all the electrons."}, "notes": ["A Bader charge is not an oxidation state: in a salt it's usually smaller, and in an alloy it also counts how the atoms share the space.", "Our own script averages the atoms' charges, and gives any maximum of the density on a bond between two like atoms of a non-metal or metalloid to those atoms.", "Electrons between the atoms, as in an electride, count as an atom's unless the density has a maximum there.", "The values leave out spin–orbit coupling."], "values": {"mean_charges_e": {"La": 1.39, "Rh": -0.65, "Au": -0.82}, "mean_basin_volumes_Å3": {"La": 20.0, "Rh": 18.8, "Au": 20.3}}, "structure": {"cell": {"a": 5.534, "c": 13.192}, "sites": [["La", "6c", 0, 0, 0.3759], ["Rh", "9d", 0.5, 0, 0.5], ["Au", "3a", 0, 0, 0]], "relaxed_in": "r²SCAN", "starting_structure": "a calculated one from the Alexandria database"}, "ground_state": {"method": "r²SCAN", "program": "our DFT code", "energy_above_hull_meV_per_atom": 47, "magnetic_order": "none"}, "run_times": {"this_property": ["Our DFT code, r²SCAN single point with Bader charges (6 atoms, 9×9×9 k-mesh): 16 s on 4 vCPUs (Intel Xeon)."]}}